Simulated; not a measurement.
{"formula": "Cr2P5O15", "space_group": "P2/c", "property": "relaxed structure and formation energy", "method": {"name": "r²SCAN+U (U = 1 eV on Cr)", "program": "dft", "known_error": "On oxides and halides with a U in our tests, it missed measured formation enthalpies by 0.03 eV per atom and volumes by 1% on average. Its competing phases and elements may have used any of our builds. Put on one zero, their energies agreed within 0.13 meV per atom in nine of ten, but about one magnetic run in fifty ended in another state."}, "notes": ["The hull is built from a list of measured and predicted phases of these elements, in the same method. Most of those were relaxed by a learned potential and then loosely by DFT, which in a few left the potential's cell as it was.", "The energies of the metals with a U, and of O₂, F₂ and Cl₂, each have a shift that is fitted to measured formation enthalpies.", "A label such as P1 counts that element's sites, in the structure's order.", "The formation energy is relative to Cr's fitted energy, black P (measured enthalpies usually start from red P or else from white P, which lies higher) and O₂'s fitted energy.", "In our tests on oxides, the gap in r²SCAN with a U missed measured ones by 0.5 eV on average, and was about as often too wide as too narrow.", "r²SCAN+U can choose the wrong magnetic order, or give one to a crystal that really has none."], "caution": "Some of these results are doubtful; see the notes after them.", "structure": {"cell": {"a": 5.24, "b": 8.064, "c": 13.344, "beta": 106.52}, "sites": [["Cr", "4g", 0.0767, 0.2083, 0.4694], ["P", "2e", 0, 0.4324, 0.25], ["P", "4g", 0.3522, 0.3235, 0.893], ["P", "4g", 0.5074, -0.0149, 0.8591], ["O", "2f", 0.5, 1.0934, 0.25], ["O", "4g", 0.069, 0.3421, 0.1641], ["O", "4g", 0.1548, 0.3022, 0.9523], ["O", "4g", 0.2466, 0.4454, 0.7972], ["O", "4g", 0.2015, 0.0112, 0.582], ["O", "4g", 0.3574, 0.1549, 0.8267], ["O", "4g", 0.3541, 0.1246, 0.4091], ["O", "4g", 0.3669, 0.3662, 0.5518]], "relaxed_in": "r²SCAN+U (U = 1 eV on Cr)", "before_relaxation": {"source": "a calculated one from the Materials Project", "space_group": "P2/c", "cell": {"a": 5.384, "b": 8.625, "c": 13.529, "beta": 109.28}, "sites": [["Cr", "4g", 0.1016, 0.2173, 0.4508], ["P", "2e", 0, 0.4459, 0.25], ["P", "4g", 0.3012, 0.3233, 0.913], ["P", "4g", 0.4625, 0.0131, 0.8601], ["O", "2f", 0.5, 0.9734, 0.25], ["O", "4g", 0.092, 0.3593, 0.1722], ["O", "4g", 0.097, 0.3258, 0.9654], ["O", "4g", 0.2337, 0.4361, 0.8129], ["O", "4g", 0.2674, 0.0334, 0.5573], ["O", "4g", 0.2713, 0.1577, 0.8546], ["O", "4g", 0.3045, 0.1296, 0.3609], ["O", "4g", 0.4156, 0.3533, 0.5265]]}}, "values": {"formation_energy_eV_per_atom": -2.355, "energy_above_hull_meV_per_atom": 61, "band_gap_eV": 0.25, "gap_is_direct": false, "least_direct_gap_eV": 0.29, "density_g_per_cm3": 3.06, "volume_Å3_per_atom": 12.29, "magnetic_order": "ferromagnetic", "kind_of_order_is_decided_in_this_method": false, "net_moment_μB_per_formula_unit": 7.0, "dimensions_of_bonding": 3, "is_polar": false, "nearest_neighbours_Å": {"P–O": 1.48, "Cr–O": 1.96}, "neighbours": {"Cr": "6 O at 1.96 to 2.27 Å [CrO₆ octahedron, uneven bonds, angles 71 to 100°]", "P1, P2 and P3": "4 O at 1.48 to 1.63 Å", "O1, O4 and O6": "2 P at 1.58 to 1.63 Å (131 to 139° apart)", "O2, O3, O7 and O8": "1 P at 1.48 to 1.49 Å and 1 Cr at 1.96 to 2.05 Å (P–O–Cr 127 to 164°)", "O5": "1 P at 1.52 Å and 2 Cr at 2.16 and 2.27 Å"}, "shortest_distances_of_other_pairs_Å": {"Cr–Cr": 3.6}, "lowest_mixture_of_other_formulas": [{"formula": "Cr2P4O13", "space_group": "P2_1/c", "share_of_atoms": 0.518, "formation_energy_eV_per_atom": -2.445, "structure_is_from": "the Materials Project"}, {"formula": "CrP3O9", "space_group": "P2_1/c", "share_of_atoms": 0.473, "formation_energy_eV_per_atom": -2.431, "structure_is_from": "the Materials Project"}, {"formula": "P", "share_of_atoms": 0.009}], "energy_above_that_mixture_meV_per_atom": 61}, "notes_on_the_results": {"notes": ["DFT reaches this structure both by itself and after a learned potential has taken the relaxation's first steps. No distortion of lower symmetry was looked for, except any that an order of spins or orbitals brings, so the crystal may be unstable against one.", "The crystal's relaxation moved far from the starting structure.", "Through its 6 O, Cr shares an edge with 1 Cr, and corners with 6 P. Through their 4 O, P1 and P2 each share corners with 2 Cr and 2 P (P–O–P 131 to 139°). Through its 4 O, P3 shares corners with 3 Cr and 2 P (P–O–P 131 to 133°).", "No other structure of this formula was found to lie lower.", "The magnetic order is undecided, since the lowest states are too close to rank with confidence.", "Occupations of the d shells' natural orbitals, out of 1 for each spin, with U = 1 eV on Cr: Cr, majority 0.98 × 3, 0.61, 0.22 and minority 0.17, 0.13, 0.07, 0.06, 0.05.", "The electrons with a U may settle in several states, and this is the lowest that a search found in this cell.", "The band gap is indirect, from Γ to a point near k = (0.18, 0.5, −0.39). Both edges of the gap belong to the majority spin. The least direct gap within one spin lies at the zone-boundary point k = (0.5, 0, 0). Here k is in the reciprocal axes of the conventional cell."]}, "run_times": {"relaxation_and_ground_state": ["The learned potential PET-OMat, first guess at the structure, which DFT may not use (44 atoms): 22 s on 4 vCPUs (AMD EPYC).", "r²SCAN+U single point, 33 runs: from 12 s (44 atoms, 12 k-points, spin-polarised, light settings) to 1.8 min (44 atoms, 72 k-points, spin-polarised) on 16 vCPUs, summing to 22 min.", "r²SCAN+U search for the lowest filling of the orbitals, 3 runs (44 atoms, 6 k-points, spin-polarised, light settings): 54 s to 2.3 min each on 4 vCPUs (Intel Xeon), summing to 4.2 min.", "r²SCAN+U relaxation, 3 runs (44 atoms, spin-polarised): from 17 s (24 k-points, 2 steps) to 88 s (30 k-points, 10 steps) on 16 vCPUs, summing to 2.7 min.", "r²SCAN+U single point with band energies, 2 runs (44 atoms, 96 k-points, spin-polarised): 1.7 min (bands at 48 k-points) and 2.8 min (bands at 95 k-points) on 16 vCPUs (Intel Xeon).", "Together these used 8.0 vCPU-hours."]}}